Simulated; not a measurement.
{"formula": "SrBiO2(NO3)", "space_group": "Cm", "property": "spin–orbit splittings at the band edges", "method": {"name": "r²SCAN with spin–orbit coupling", "program": "dft", "known_error": "In our tests on 11 semiconductors with no atom heavier than tellurium, r²SCAN's split-off energies were typically 5% under the measured ones (in Carrier and Wei, arXiv:cond-mat/0403409), while its gaps are usually too narrow, and its spin splittings have had only one test against measurement (Sakano et al., arXiv:1205.3005)."}, "notes": ["The bands, and so the gap, were made self-consistent with spin–orbit coupling, with no atom moved.", "Coordinates of k are in the reciprocal axes of the conventional cell."], "caution": "The crystal's structure or ground state is in some doubt; see the notes after the results.", "structure": {"cell": {"a": 5.688, "b": 14.469, "c": 5.83, "beta": 89.49}, "sites": [["Sr", "4b", 0, 0.1569, 0], ["Bi", "4b", -0.0013, 0.3187, 0.5029], ["N", "2a", 0.4791, 0, 0.9708], ["N", "2a", 0.9818, 0, 0.4744], ["O", "2a", 0.2828, 0, 0.8747], ["O", "2a", 1.0501, 0, 0.2674], ["O", "4b", 0.075, 0.4246, 1.0183], ["O", "4b", 0.2474, 0.2484, 0.2722], ["O", "4b", 0.2476, 0.2493, 0.7328], ["O", "4b", 0.4477, 0.4249, 0.5736]], "relaxed_in": "r²SCAN", "starting_structure": "a calculated one from the Materials Project"}, "values": {"r²SCAN_gap_without_the_coupling_eV": 2.37, "r²SCAN_gap_with_the_coupling_eV": 2.39, "valence_top_at": "zone-boundary point k = (0, 0, 0.5)", "conduction_bottom_at": "near k = (0.03, 0, 0.01)", "valence_spin_splitting_meV": 0, "valence_spin_splitting_coefficient_α_eV_Å": "under 0.05", "conduction_spin_splitting_meV": 3, "conduction_spin_splitting_coefficient_α_eV_Å": "under 0.05"}, "ground_state": {"method": "r²SCAN", "program": "dft", "energy_above_hull_meV_per_atom": 0, "magnetic_order": "none"}, "notes_on_the_results": {"notes": ["Without the coupling, neither edge is a threefold level that lies clear of the other bands, so no split-off energy is given.", "Spins at the valence edge: the band's two branches lie within 1 meV of each other. Near the zone-boundary point k = (0, 0, 0.5) they have no splitting that is linear in k, or one with a coefficient under 0.05 eV Å.", "Spins at the conduction edge: the band's two branches lie 3.0 meV apart. The edge lies 0.034 Å⁻¹ from Γ, where time reversal makes them meet, and under 1 meV lower than the band there. Near Γ they have no splitting that is linear in k, or one with a coefficient under 0.05 eV Å. The fit gives about 0.046, which is too small to be resolved here.", "The remaining notes are on the crystal's structure and ground state.", "The crystal's relaxation moved far from the starting structure.", "Learned potentials relaxed some other structures of this formula and put them higher, and DFT didn't calculate them, so one may still be lower.", "Without spin–orbit coupling, a wide gap in r²SCAN of an oxide of Bi is typically within about 10% of the measured edge of absorption."]}, "run_times": {"this_property": ["r²SCAN+SOC single point with band energies (16 atoms, 36 k-points, with a search for the band edges over many further k-points): 49 s on 16 vCPUs (AMD EPYC)."]}}